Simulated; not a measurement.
{"material": "a (100) superlattice of rutile TiO₂ and SnO₂, with 1 and 1 planes of cations in turn, stress-free", "wanted": "its energy against competing phases", "series": ["a (hkl) superlattice of rutile TiO₂ and SnO₂, with 1 and 1 planes of cations in turn, stress-free: the layers' plane changes", "a (100) superlattice of rutile TiO₂ and another oxide, with 1 and 1 planes of cations in turn, stress-free: that oxide changes", "a (100) superlattice of rutile TiO₂ and SnO₂, stress-free: the number of planes of each changes"], "method": "Plane-wave PAW DFT in VASP 6.6.1 (a patched build, r10), at 0 K and without spin, in a neutral periodic cell, Ti₄Sn₄O₁₆. It has a cutoff of 600 eV, mostly the GW potentials, a correction for Pulay stress, and 16 k-points, moved a quarter of a step off Γ. The learned potential PET-MAD searched for distortions from 34 shaken starts, and PBEsol relaxed its lowest minimum. Each functional relaxed the atoms and the lattice itself, and went on downhill wherever a vibration at Γ was unstable, alone or with a strain, whose stiffness was taken from the learned potential. So only distortions with this cell's period were tried. Each other phase has its own search and relaxations, in a cell and on a k-mesh of its own. HSE06's energies are for the r²SCAN+rVV10 structures, as PBEsol's on a fine k-mesh plus the hybrid's change from it on a coarse one.", "definitions": "A formula unit is that of the undoped host, TiO₂, with its share of any added or missing atoms. Energies have no zero-point or thermal part, and no surfaces. A cell's framework is the bonds of the cations on Ti's sites, up to 1.3 times each one's mean length. The cell counts as its phase while it keeps most of the ideal framework's bonds, gains few others, and keeps roughly its shape, so it may be tilted, distorted, or rebuilt around a dopant. Coordinations are Hoppe's effective ones. Other compounds of these elements, which weren't tried, may lie lower.", "known_errors": ["Against measurements, where the first method is judged by marks that were set beforehand.", "The enthalpy from undoped rutile to anatase, brookite and α-PbO₂-type TiO₂, in r²SCAN+rVV10, PBEsol, the LDA and HSE06: 3 changes are off by 169%, 287%, 240% and 305% of their mean size (mark 50%); the sign is right in 0, 0, 0 and 0 of 3 (mark 100%). That misses.", "No superlattice has a check against measurements.", "No energy of splitting has a check against measurements.", "In four cases, finer k-meshes moved these energies by up to 1.5 meV per formula unit (6% of that difference), and HSE06's by up to 4 meV (1% of that one).", "The learned potential slightly favours polar forms. Of the first 135 cells that were searched again from another seed, two ended lower, by 1 and 4 meV per formula unit. "], "a_formula_unit_could_split_into": {"rutile TiO₂": 0.5, "rutile SnO₂": 0.5}, "its energy over the compounds into which it could split, in meV per formula unit": {"r²SCAN+rVV10": 53.4, "PBEsol": 52.7, "LDA": 59.0, "HSE06": 51.0, "methods_agree_on_the_sign": "yes"}, "each_phase_in_r²SCAN+rVV10": {"rutile": {"space_group": "Cmm2", "a_b_c_A": [4.678, 4.678, 3.076], "volume_per_formula_unit_A3": 33.66, "mean_bond_A_and_coordination": {"Sn": [2.051, 6.0], "Ti": [1.957, 5.7]}, "framework's_bonds": {"ideal": 48, "lost": 0, "new": 0}, "largest_shift_from_an_ideal_site_A": 0.11, "HSE06_gap_eV": 3.59}, "rutile TiO₂": {"space_group": "P4_2/mnm", "a_b_c_A": [4.584, 4.584, 2.951], "volume_per_formula_unit_A3": 31.0, "mean_bond_A_and_coordination": {"Ti": [1.954, 6.0]}, "framework's_bonds": {"ideal": 48, "lost": 0, "new": 0}, "largest_shift_from_an_ideal_site_A": 0.0, "HSE06_gap_eV": 3.4}, "rutile SnO₂": {"space_group": "P4_2/mnm", "a_b_c_A": [4.747, 4.747, 3.201], "volume_per_formula_unit_A3": 36.07, "mean_bond_A_and_coordination": {"Sn": [2.061, 6.0]}, "framework's_bonds": {"ideal": 48, "lost": 0, "new": 0}, "largest_shift_from_an_ideal_site_A": 0.01, "HSE06_gap_eV": 2.91}}, "run_times": ["a search with the learned potential PET-MAD, 3 runs (24 atoms): 56 to 134 s each on 16 vCPUs (AMD EPYC).", "PBEsol relaxation in VASP, 8 runs (24 atoms): 154 to 585 s each on 16 vCPUs (AMD EPYC, Intel Xeon).", "PBEsol forces on displaced atoms in VASP, 11 runs (24 atoms): 512 to 931 s each on 16 vCPUs (AMD EPYC, Intel Xeon).", "r²SCAN+rVV10 relaxation in VASP, 4 runs (24 atoms): 811 to 1,492 s each on 16 vCPUs (AMD EPYC).", "PBEsol permittivity and Born charges by perturbation theory in VASP, 4 runs (24 atoms): 1,183 to 1,533 s each on 16 vCPUs (AMD EPYC).", "r²SCAN+rVV10 forces on displaced atoms in VASP, 7 runs (24 atoms): 638 to 1,224 s each on 16 vCPUs (AMD EPYC, Intel Xeon).", "r²SCAN+rVV10 relaxation under constant forces in VASP (24 atoms): 746 s on 16 vCPUs (AMD EPYC).", "r²SCAN+rVV10 levels on a fine mesh in VASP (24 atoms): 508 s on 16 vCPUs (AMD EPYC).", "PBEsol relaxation under constant forces in VASP (24 atoms): 271 s on 16 vCPUs (AMD EPYC).", "PBEsol levels on a fine mesh in VASP, 4 runs (24 atoms): 183 to 339 s each on 16 vCPUs (AMD EPYC, Intel Xeon).", "LDA relaxation in VASP, 3 runs (24 atoms): 307 to 877 s each on 16 vCPUs (AMD EPYC).", "LDA forces on displaced atoms in VASP, 3 runs (24 atoms): 286 to 532 s each on 16 vCPUs (AMD EPYC, Intel Xeon).", "LDA permittivity and Born charges by perturbation theory in VASP (24 atoms): 3,101 s on 16 vCPUs (AMD EPYC).", "LDA relaxation under constant forces in VASP (24 atoms): 223 s on 16 vCPUs (AMD EPYC).", "LDA levels on a fine mesh in VASP (24 atoms): 332 s on 16 vCPUs (AMD EPYC).", "HSE06 single point in VASP, 3 runs (24 atoms): 625 to 667 s each on 32 vCPUs (AMD EPYC, Intel Xeon).", "dielectric-dependent hybrid single point in VASP (24 atoms): 613 s on 32 vCPUs (Intel Xeon)."]}